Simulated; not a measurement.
{"formula": "IrP3", "space_group": "Im-3", "property": "self-trapping of a carrier as a small polaron", "of": {"carrier": "hole"}, "method": {"name": "r²SCAN supercell at one k-point, searched from several distortions in PBEsol, with the carrier's self-interaction avoided by taking its energy from an orbital of the distorted, neutral cell and its forces from a run with a twentieth of it", "program": "VASP 6.6.1, with our DFT code for the permittivities", "known_error": "In 34 cases in oxides and halides, of which only three were free holes, it agreed with measurement on whether a carrier traps itself."}, "notes": ["The values leave out spin–orbit coupling."], "caution": "Some of these results are doubtful; see the notes after them.", "structure": {"cell": {"a": 8.043}, "sites": [["Ir", "8c", 0.25, 0.25, 0.25], ["P", "24g", 0, 0.1392, 0.3542]], "relaxed_in": "r²SCAN", "starting_structure": "a calculated one from the Materials Project"}, "values": {"trapping_energy_eV": 0.0}, "ground_state": {"method": "r²SCAN", "program": "our DFT code", "energy_above_hull_meV_per_atom": 0, "magnetic_order": "none"}, "notes_on_the_results": {"notes": ["The supercell has 64 atoms, and its images lie 11.4 Å apart. In that cell, at one mean-value k-point, away from Γ, VASP relaxed six starting distortions with PBEsol, in which none bound the hole, and then the likeliest of them with r²SCAN. In r²SCAN, at that k-point, the undistorted cell's highest filled orbital is 56% on P and 44% on Ir, counting only what lies within spheres about the atoms.", "No self-trapped hole was found. From the likeliest starting structure it spread too far to count as localised in both functionals, even when the forces that it exerts on the atoms were artificially increased. So the trapping energy is given as 0. A large polaron, wider than the cell, isn't ruled out.", "A starting distortion around a single atom was calculated for P and Ir. Much of the valence-band top lies on Ir.", "The remaining notes are on the crystal's structure and ground state.", "In r²SCAN, a gap as narrow as this crystal's is often half the real one, or less."]}, "run_times": {"this_property": ["Our DFT code, r²SCAN single point (16 atoms, 32 k-points): 8 s on 4 vCPUs (AMD EPYC).", "Our DFT code, r²SCAN DFPT Γ-point phonons, permittivity and Born charges with their ground state (16 atoms, 6×6×6 k-mesh, further k-points of its own for the field's response): 79 s on 16 vCPUs (AMD EPYC)."]}}